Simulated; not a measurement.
{"formula": "Fe2CoSi", "space_group": "F-43m", "property": "relaxed structure and ground state", "method": {"name": "r²SCAN", "program": "dft", "in_general": "The crystal is relaxed with density functional theory in a plane-wave PAW code, using r²SCAN, a meta-GGA functional, with spin. DFT starts from a learned potential's guess (PET-MAD or PET-OMat) where that lies near the starting structure, and from the starting structure too where the guess goes far. A few collinear magnetic orders are tried wherever a moment survives, and the relaxation keeps the starting symmetry unless such an order lowers it. All this is at 0 K, for perfectly ordered crystals, without zero-point energy, spin–orbit coupling, a Hubbard U or long-range dispersion forces.", "caveats": ["In our tests r²SCAN made most magnetic metals' net moments too large, a few by over half. A weak moment can be several times too large, and even a large one may not be real.", "r²SCAN puts the magnetic metals Cr, Fe and Co too low in energy beside many of their compounds, so one that has been made can seem unstable, most of all where that element is among its competing phases. In our tests, the formation energies of CoSb, Co₂P, Zr₂Co, HfCo₂, FeGe, FeSi and Cr₃Si lay about 0.1 to 0.2 eV per atom above measured ones, but those of Pt's alloys with Cr or Fe (CrPt₃, FePt, FePt₃ and Fe₃Pt) lay about as far below."]}, "notes": ["r²SCAN puts the magnetic metals Cr, Fe and Co too low in energy beside many of their compounds, so one that has been made can seem unstable, most of all where that element is among its competing phases. In our tests, the formation energies of CoSb, Co₂P, Zr₂Co, HfCo₂, FeGe, FeSi and Cr₃Si lay about 0.1 to 0.2 eV per atom above measured ones, but those of Pt's alloys with Cr or Fe (CrPt₃, FePt, FePt₃ and Fe₃Pt) lay about as far below.", "In our tests r²SCAN made most magnetic metals' net moments too large, a few by over half. A weak moment can be several times too large, and even a large one may not be real."], "structure": {"cell": {"a": 5.566}, "sites": [["Fe", "4a", 0, 0, 0], ["Fe", "4c", 0.25, 0.25, 0.25], ["Co", "4b", 0.5, 0.5, 0.5], ["Si", "4d", 0.75, 0.75, 0.75]], "relaxed_in": "r²SCAN", "starting_structure": "a calculated one from the Materials Project", "before_relaxation": {"space_group": "F-43m", "cell": {"a": 5.559}, "sites": [["Fe", "4a", 0, 0, 0], ["Fe", "4c", 0.25, 0.25, 0.25], ["Co", "4b", 0.5, 0.5, 0.5], ["Si", "4d", 0.75, 0.75, 0.75]]}}, "values": {"volume_Å3_per_atom": 10.78, "density_g_per_cm3": 7.65, "formation_energy_eV_per_atom": -0.315, "cohesive_energy_eV_per_atom": 5.0, "band_gap_eV": 0.0, "magnetic_order": "ferromagnetic", "net_spin_moment_μB_per_formula_unit": 5.25, "largest_atomic_spin_moment_μB": 2.81}, "notes_on_the_results": {"notes": ["Relaxed Fe₂CoSi: space group F-43m, 4 atoms in the primitive cell, 10.78 Å³ per atom, 7.65 g/cm³", "Neighbours: Fe1 has 4 Fe at 2.41 Å, 4 Si at 2.41 Å and 6 Co at 2.78 Å. Fe2 has 4 Fe at 2.41 Å, 4 Co at 2.41 Å and 6 Si at 2.78 Å. Co has 10 Fe (4 at 2.41 and 6 at 2.78 Å) and 4 Si at 2.41 Å. Si has 4 Co at 2.41 Å and 10 Fe (4 at 2.41 and 6 at 2.78 Å). The shortest Co–Co distance is 3.94 Å and Si–Si 3.94 Å.", "Formation energy: −0.315 eV per atom, from ferromagnetic bcc Fe (space group Im-3m), ferromagnetic fcc Co (space group Fm-3m, lower in r²SCAN than its usual form) and Si (space group Fd-3m).", "Cohesive energy: 5.00 eV per atom, from free atoms. The elements' own are Fe 4.67, Co 4.73, Si 4.67. The calculated values leave out spin–orbit coupling, which lowers the cohesive energy of this crystal by 0.06 eV per atom, to 4.94. That estimate has only the changes in the elements' own cohesive energies.", "Magnetism: ferromagnetic, with a net moment of 5.25 μB per formula unit (μ₀M = 1.418 T). The moments within atomic spheres, whose radii are about 0.4 of each atom's shortest bond and so grow with it, are Fe1 1.58, Fe2 2.81, Co 1.20, Si −0.06 μB.", "This is the lowest state found from 17 collinear starts. On the structure relaxed from parallel spins, rougher runs with fewer k-points give the states these energies in meV per Fe or Co atom, by the share of pairs that are opposed: parallel, 0; 1/4 of Fe1–Fe2 at 2.41 Å and 1/3 of Co–Fe1 at 2.78 Å, +114; 1/4 of Fe1–Fe2 at 2.41 Å and half of Co–Fe1 at 2.78 Å, +133; all of Fe1–Fe2 at 2.41 Å and all of Co–Fe1 at 2.78 Å (0.9 μB on Co), +361. With each relaxed and with the full k-points, the best other state of short period lies 127 meV per Fe or Co atom higher. An order that turns over less often, as with two layers up and two down, or unevenly, as with one spin in four, lies closer to parallel spins, at +103 meV per Fe or Co atom with the full k-points, but isn't counted as the best other state. The list leaves out further states, from +216 up.", "Band gap (r²SCAN): none, so it is a metal. The density of states at the Fermi level, averaged over about 0.1 eV, is 0.56 per eV per atom. Its spin polarisation is 15%, in favour of the minority spin. It isn't a half-metal: the minority spin has a gap of 0.34 eV, but the Fermi level lies 0.19 eV below it."]}, "run_times": {"this_calculation": ["The learned potential PET-OMat, first guess at the structure, which DFT may not use (4 atoms): 11 s on 4 vCPUs (AMD EPYC).", "r²SCAN single point, 13 runs: from 3 s (4 atoms, 9×9×9 k-mesh, light settings) to 1.8 min (16 atoms, 500 k-points, spin-polarised) on 4 vCPUs, summing to 5.8 min.", "r²SCAN single point (8 atoms, 512 k-points, spin-polarised, light settings): 3 s on one H100 GPU.", "r²SCAN relaxation, 2 runs (spin-polarised, 7 steps): 4 s (4 atoms, 1,024 k-points) and 5 s (16 atoms, 210 k-points) on one H100 GPU.", "r²SCAN relaxation (4 atoms, 17×17×17 k-mesh, spin-polarised, 6 steps): 11 s on 16 vCPUs (Intel Xeon).", "r²SCAN relaxation, 3 runs (8 atoms, spin-polarised): from 22 s (500 k-points, 5 steps) to 3.0 min (490 k-points, 7 steps) on 4 vCPUs, summing to 3.9 min.", "r²SCAN single point, 8 runs (spin-polarised, light settings): from 6 s (4 atoms, 9×9×9 k-mesh) to 6.5 min (8 atoms, 512 k-points) on 4 vCPUs, summing to 13 min.", "r²SCAN single point (8 atoms, 512 k-points, spin-polarised, light settings): 1.8 min on 16 vCPUs (Intel Xeon).", "r²SCAN single point, with its SCF unconverged (8 atoms, 512 k-points, spin-polarised, light settings): 2.8 min on 4 vCPUs (AMD EPYC 9R45).", "r²SCAN single point with band energies, 2 runs (4 atoms, 17×17×17 k-mesh, spin-polarised): 19 s (bands at 11 k-points) and 78 s (bands at 177 k-points) on 4 vCPUs.", "r²SCAN single point with band energies (4 atoms, 17×17×17 k-mesh, bands at 12 k-points, spin-polarised): 8 s on 16 vCPUs (AMD EPYC).", "Together these used 2.4 vCPU-hours and 12 s of an H100."]}}